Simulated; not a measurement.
{"material": "Cu(001) on Hf-ended SrHfO₃(010) (orthorhombic perovskite structure)", "family": "metal films on oxides and halides", "design": {"metal": "Cu(001)", "substrate": "SrHfO3(010):Hf"}, "interface": "Cu(001) on Hf-ended SrHfO₃(010) (orthorhombic perovskite structure)", "metal_structure": "fcc", "model": "A clean film on a clean face, at 0 K. It is strained to a common cell with at least six of its atoms to a layer, and never to a smaller one or a multiple of that, even where the two lattices match, so it usually meets the face at many different sites. The work of adhesion is the work to part them, or twice the metal's surface energy if that is less. The contact angle follows from it by the Young–Dupré equation.", "method": "r²SCAN+rVV10 with PAW at 450 eV, in the DFT code. The learned potential PET-MAD searched for the face's reconstruction and the film's placing, and DFT relaxed the lowest that it found, with the ceramic's lower half held and the film's outer layers rigid. There is no dipole correction. Each material's crystal and surface energy, and an insulator's band edges, were calculated once beforehand, and aren't among this design's timed runs.", "check_against_measurements": {"summary": "The work of adhesion was compared with published wetting, mostly read at second hand (Harding 1970, Ogino 1973, Li 1992, Gladkikh 2015, and others). Nearly all is of liquid drops, whose works were divided by 0.78, the median ratio of the liquids' measured tensions to the calculated surface energies. On 46 pairs, changes were 0.73 J/m² off, against 0.84 for predicting none, but changes of substrate alone were no better than predicting none, and Fe, Co and Ni on silica came out about 1 J/m² too low. So the least change is supported only for a change of metal. A single contact angle, fitted to all pairs, does better, at 0.60. Pairs that reacted in the laboratory were left out, though some are allowed here, such as Ti on MgO. The angle was not scored, and the height and the barrier are unchecked. Three pairs that were found later, on Y₂O₃ and BaTiO₃, were missed by 0.4 to 0.6 J/m², and leave those figures nearly as they are. Only 16 of the listed crystals were compared, so the rest are unchecked, as are films of Sb, Bi and compounds.", "properties": {"work of adhesion": {"bar": "missed, with an error in a change of 0.73 J/m² where at most 0.45 was allowed, and 73% of signs right where 80% were needed", "least_change_taken_as_resolved": "0.8 J/m²"}}, "failed": {"a work of adhesion's change between two substrates": "an error in a change of 0.68 J/m², against a bar of 0.45 and 0.60 for predicting no change"}}, "warnings": ["This face's ending names its highest atoms, or an ionic crystal's highest cation, which needn't make up its whole outer plane."], "work_of_adhesion_J_per_m2": 1.29, "work_to_part_J_per_m2": 1.29, "work_to_part_before_sides_relax_J_per_m2": 1.62, "work_to_part_by_PET_MAD_J_per_m2": 0.85, "contact_angle_degrees": 111, "metal_surface_energy_J_per_m2": 2.02, "ceramic_surface_energy_mean_of_both_faces_J_per_m2": 1.52, "first_layer_above_highest_ceramic_atom_angstrom": 1.95, "first_layer_to_nearest_ceramic_atom": {"Cu–Sr": {"least_angstrom": 4.29, "mean_angstrom": 4.69}, "Cu–O": {"least_angstrom": 2.02, "mean_angstrom": 2.64}, "Cu–Hf": {"least_angstrom": 2.72, "mean_angstrom": 2.97}}, "in_the_top_angstrom_of_a_cell_of_the_bare_face": "4 O and 2 Hf", "area_angstrom2": 133.1, "film_principal_strains": [0.0545, -0.0523], "angle_as_laid_between_film_shortest_in_plane_bond_and_face_shortest_repeat_degrees": 26.7, "k_mesh": [5, 1, 1], "electron_barrier_with_HSE06_edges_eV": 2.39, "ceramic_HSE06_gap_on_its_mesh_eV": 5.88, "barrier_range_over_the_middle_atoms_eV": 0.49, "barrier_definition": "The bulk's HSE06 conduction edge, lined up on the electrostatic potential at the slab's middle atoms, less the slab's r²SCAN+rVV10 Fermi level. The range is the span of those atoms' line-ups. That span is between single sites of a thin, relaxed slab, and isn't the mean's error. In 173 test designs the innermost atoms alone moved the mean by at most about 0.25 eV.", "bulk_HSE06_and_r2SCAN_edges_seconds_on_16_CPUs": 79, "crystals": ["SrHfO₃ is indexed in Pnma, with a = 5.781 Å, b = 8.139 Å, c = 5.754 Å, as DFT relaxed it. It started from the Materials Project's entry mp-3378, which PET-MAD relaxed first."], "structure_relaxed_by_PET_MAD": {"cell_angstrom": [[5.754, 0.0, 0.0], [0.0, 23.124, 0.0], [0.0, 0.0, 24.929]], "elements": ["Sr", "Sr", "Sr", "Sr", "Sr", "Sr", "Sr", "Sr", "O", "O", "O", "O", "O", "O", "O", "O", "O", "O", "O", "O", "O", "O", "O", "O", "Hf", "Hf", "Hf", "Hf", "Hf", "Hf", "Hf", "Hf", "O", "O", "O", "O", "O", "O", "O", "O", "Sr", "Sr", "Sr", "Sr", "Sr", "Sr", "Sr", "Sr", "O", "O", "O", "O", "O", "O", "O", "O", "O", "O", "O", "O", "O", "O", "O", "O", "Hf", "Hf", "Hf", "Hf", "Hf", "Hf", "Hf", "Hf", "O", "O", "O", "O", "O", "O", "O", "O", "Cu", "Cu", "Cu", "Cu", "Cu", "Cu", "Cu", "Cu", "Cu", "Cu", "Cu", "Cu", "Cu", "Cu", "Cu", "Cu", "Cu", "Cu", "Cu", "Cu", "Cu", "Cu", "Cu", "Cu", "Cu", "Cu", "Cu", "Cu", "Cu", "Cu", "Cu", "Cu", "Cu", "Cu", "Cu", "Cu", "Cu", "Cu", "Cu", "Cu", "Cu", "Cu", "Cu", "Cu", "Cu", "Cu", "Cu", "Cu", "Cu", "Cu", "Cu", "Cu", "Cu", "Cu", "Cu", "Cu", "Cu", "Cu", "Cu", "Cu", "Cu", "Cu", "Cu", "Cu", "Cu", "Cu", "Cu", "Cu", "Cu", "Cu", "Cu", "Cu", "Cu", "Cu", "Cu", "Cu", "Cu", "Cu", "Cu", "Cu", "Cu", "Cu", "Cu", "Cu"], "positions_angstrom": [[5.654, 5.559, 5.641], [5.654, 11.34, 5.641], [5.654, 17.121, 5.641], [5.654, 22.902, 5.641], [2.976, 2.668, 5.642], [2.976, 8.449, 5.642], [2.976, 14.23, 5.642], [2.976, 20.011, 5.642], [5.371, 3.041, 5.5], [5.371, 8.822, 5.5], [5.371, 14.603, 5.5], [5.371, 20.384, 5.5], [3.26, 0.15, 5.5], [3.26, 5.931, 5.5], [3.26, 11.712, 5.5], [3.26, 17.493, 5.5], [1.665, 4.096, 7.228], [1.665, 9.878, 7.228], [1.665, 15.659, 7.228], [1.665, 21.44, 7.228], [1.212, 1.206, 7.228], [1.212, 6.987, 7.228], [1.212, 12.768, 7.228], [1.212, 18.549, 7.228], [2.87, 23.099, 7.483], [2.87, 5.756, 7.483], [2.87, 11.537, 7.483], [2.87, 17.318, 7.483], [0.007, 2.865, 7.483], [0.007, 8.646, 7.483], [0.007, 14.427, 7.483], [0.007, 20.208, 7.483], [4.503, 4.524, 7.822], [4.503, 10.305, 7.822], [4.503, 16.086, 7.822], [4.503, 21.867, 7.822], [4.128, 1.633, 7.822], [4.128, 7.414, 7.822], [4.128, 13.195, 7.822], [4.128, 18.976, 7.822], [2.919, 3.014, 9.6], [2.945, 8.797, 9.661], [2.918, 14.606, 9.626], [2.892, 20.368, 9.599], [5.7, 0.103, 9.606], [5.729, 5.924, 9.646], [5.724, 11.721, 9.615], [5.704, 17.481, 9.612], [2.473, 5.712, 9.594], [2.47, 11.482, 9.58], [2.45, 17.262, 9.575], [2.432, 23.07, 9.59], [0.443, 2.75, 9.59], [0.434, 8.599, 9.598], [0.41, 14.395, 9.59], [0.401, 20.154, 9.581], [4.205, 1.508, 11.173], [4.259, 7.31, 11.275], [4.195, 13.144, 11.225], [4.15, 18.905, 11.171], [4.406, 4.388, 11.153], [4.474, 10.244, 11.2], [4.44, 16.029, 11.214], [4.39, 21.759, 11.174], [-0.024, 2.881, 11.536], [0.042, 8.718, 11.569], [0.001, 14.495, 11.565], [-0.044, 20.232, 11.547], [2.874, -0.013, 11.552], [2.897, 5.774, 11.562], [2.892, 11.604, 11.531], [2.86, 17.369, 11.537], [1.269, 1.241, 12.06], [1.342, 7.078, 11.867], [1.242, 12.803, 11.829], [1.177, 18.539, 11.851], [1.543, 4.165, 11.881], [1.7, 9.932, 11.914], [1.666, 15.687, 11.85], [1.573, 21.483, 11.828], [6.423, 18.2, 13.828], [4.224, 16.927, 14.08], [7.715, 15.798, 13.877], [7.28, 21.392, 13.875], [5.05, 20.346, 14.232], [8.723, 19.148, 14.054], [5.823, 23.707, 13.844], [9.488, 22.482, 14.16], [6.734, 26.992, 13.954], [4.494, 25.88, 14.128], [8.081, 24.701, 13.956], [7.402, 30.229, 13.9], [5.241, 29.086, 14.041], [8.889, 28.025, 14.211], [6.009, 32.384, 14.255], [3.915, 31.23, 14.024], [6.88, 35.757, 13.857], [4.657, 34.503, 14.031], [8.181, 33.368, 13.928], [5.522, 37.912, 14.279], [9.201, 36.736, 14.017], [8.177, 17.499, 15.759], [6.015, 16.508, 15.817], [3.73, 15.324, 15.84], [8.984, 20.838, 15.858], [6.848, 19.726, 15.79], [4.652, 18.595, 15.828], [7.652, 23.05, 15.777], [5.505, 22.028, 15.825], [8.44, 26.308, 15.846], [6.28, 25.244, 15.777], [4.083, 24.169, 15.809], [9.23, 29.694, 15.855], [7.075, 28.576, 15.822], [4.932, 27.459, 15.858], [7.868, 31.812, 15.826], [5.694, 30.684, 15.861], [8.671, 35.106, 15.749], [6.505, 34.108, 15.818], [4.252, 32.939, 15.834], [7.36, 37.306, 15.802], [5.145, 36.174, 15.834], [6.392, 18.081, 17.648], [4.2, 16.98, 17.648], [7.761, 15.878, 17.648], [7.213, 21.384, 17.648], [5.022, 20.283, 17.648], [8.583, 19.182, 17.648], [5.844, 23.586, 17.648], [9.405, 22.485, 17.648], [6.665, 26.89, 17.648], [4.474, 25.789, 17.648], [8.035, 24.688, 17.648], [7.487, 30.193, 17.648], [5.296, 29.092, 17.648], [8.857, 27.991, 17.648], [6.118, 32.396, 17.648], [3.926, 31.295, 17.648], [6.939, 35.699, 17.648], [4.748, 34.598, 17.648], [8.309, 33.497, 17.648], [5.57, 37.902, 17.648], [9.131, 36.8, 17.648], [8.172, 17.53, 19.429], [5.98, 16.429, 19.429], [3.789, 15.328, 19.429], [8.994, 20.834, 19.429], [6.802, 19.732, 19.429], [4.611, 18.631, 19.429], [7.624, 23.036, 19.429], [5.433, 21.935, 19.429], [8.446, 26.339, 19.429], [6.254, 25.238, 19.429], [4.063, 24.137, 19.429], [9.268, 29.643, 19.429], [7.076, 28.542, 19.429], [4.885, 27.44, 19.429], [7.898, 31.845, 19.429], [5.707, 30.744, 19.429], [8.72, 35.149, 19.429], [6.528, 34.047, 19.429], [4.337, 32.946, 19.429], [7.35, 37.351, 19.429], [5.159, 36.25, 19.429]]}, "structure_relaxed_by_DFT": {"cell_angstrom": [[5.754, 0.0, 0.0], [0.0, 23.124, 0.0], [0.0, 0.0, 24.929]], "elements": ["Sr", "Sr", "Sr", "Sr", "Sr", "Sr", "Sr", "Sr", "O", "O", "O", "O", "O", "O", "O", "O", "O", "O", "O", "O", "O", "O", "O", "O", "Hf", "Hf", "Hf", "Hf", "Hf", "Hf", "Hf", "Hf", "O", "O", "O", "O", "O", "O", "O", "O", "Sr", "Sr", "Sr", "Sr", "Sr", "Sr", "Sr", "Sr", "O", "O", "O", "O", "O", "O", "O", "O", "O", "O", "O", "O", "O", "O", "O", "O", "Hf", "Hf", "Hf", "Hf", "Hf", "Hf", "Hf", "Hf", "O", "O", "O", "O", "O", "O", "O", "O", "Cu", "Cu", "Cu", "Cu", "Cu", "Cu", "Cu", "Cu", "Cu", "Cu", "Cu", "Cu", "Cu", "Cu", "Cu", "Cu", "Cu", "Cu", "Cu", "Cu", "Cu", "Cu", "Cu", "Cu", "Cu", "Cu", "Cu", "Cu", "Cu", "Cu", "Cu", "Cu", "Cu", "Cu", "Cu", "Cu", "Cu", "Cu", "Cu", "Cu", "Cu", "Cu", "Cu", "Cu", "Cu", "Cu", "Cu", "Cu", "Cu", "Cu", "Cu", "Cu", "Cu", "Cu", "Cu", "Cu", "Cu", "Cu", "Cu", "Cu", "Cu", "Cu", "Cu", "Cu", "Cu", "Cu", "Cu", "Cu", "Cu", "Cu", "Cu", "Cu", "Cu", "Cu", "Cu", "Cu", "Cu", "Cu", "Cu", "Cu", "Cu", "Cu", "Cu", "Cu"], "positions_angstrom": [[5.654, 5.559, 5.641], [5.654, 11.34, 5.641], [5.654, 17.121, 5.641], [5.654, 22.902, 5.641], [2.976, 2.668, 5.642], [2.976, 8.449, 5.642], [2.976, 14.23, 5.642], [2.976, 20.011, 5.642], [5.371, 3.041, 5.5], [5.371, 8.822, 5.5], [5.371, 14.603, 5.5], [5.371, 20.384, 5.5], [3.26, 0.15, 5.5], [3.26, 5.931, 5.5], [3.26, 11.712, 5.5], [3.26, 17.493, 5.5], [1.665, 4.096, 7.228], [1.665, 9.878, 7.228], [1.665, 15.659, 7.228], [1.665, 21.44, 7.228], [1.212, 1.206, 7.228], [1.212, 6.987, 7.228], [1.212, 12.768, 7.228], [1.212, 18.549, 7.228], [2.87, 23.099, 7.483], [2.87, 5.756, 7.483], [2.87, 11.537, 7.483], [2.87, 17.318, 7.483], [0.007, 2.865, 7.483], [0.007, 8.646, 7.483], [0.007, 14.427, 7.483], [0.007, 20.208, 7.483], [4.503, 4.524, 7.822], [4.503, 10.305, 7.822], [4.503, 16.086, 7.822], [4.503, 21.867, 7.822], [4.128, 1.633, 7.822], [4.128, 7.414, 7.822], [4.128, 13.195, 7.822], [4.128, 18.976, 7.822], [2.915, 3.015, 9.587], [2.942, 8.792, 9.656], [2.916, 14.613, 9.616], [2.89, 20.371, 9.588], [5.697, 0.1, 9.593], [5.731, 5.921, 9.64], [5.723, 11.726, 9.604], [5.703, 17.486, 9.602], [2.468, 5.727, 9.582], [2.459, 11.491, 9.566], [2.44, 17.272, 9.563], [2.421, 23.078, 9.575], [0.449, 2.75, 9.574], [0.44, 8.599, 9.588], [0.418, 14.398, 9.58], [0.41, 20.158, 9.571], [4.208, 1.505, 11.15], [4.27, 7.305, 11.276], [4.202, 13.145, 11.207], [4.157, 18.906, 11.146], [4.395, 4.383, 11.13], [4.467, 10.241, 11.171], [4.436, 16.03, 11.191], [4.38, 21.758, 11.156], [-0.029, 2.88, 11.517], [0.042, 8.724, 11.554], [-0.001, 14.501, 11.55], [-0.049, 20.239, 11.535], [2.872, -0.007, 11.535], [2.899, 5.773, 11.549], [2.895, 11.609, 11.512], [2.863, 17.376, 11.523], [1.278, 1.255, 12.051], [1.361, 7.098, 11.855], [1.25, 12.812, 11.818], [1.182, 18.548, 11.851], [1.523, 4.184, 11.845], [1.692, 9.946, 11.896], [1.662, 15.696, 11.828], [1.559, 21.498, 11.807], [6.408, 18.197, 13.811], [4.217, 16.939, 14.05], [7.719, 15.793, 13.845], [7.273, 21.388, 13.849], [5.035, 20.341, 14.198], [8.701, 19.164, 14.026], [5.84, 23.675, 13.858], [9.482, 22.479, 14.124], [6.719, 27.023, 13.917], [4.496, 25.863, 14.095], [8.079, 24.722, 13.918], [7.417, 30.234, 13.874], [5.233, 29.113, 14.012], [8.903, 27.995, 14.171], [6.014, 32.394, 14.221], [3.92, 31.265, 13.996], [6.873, 35.775, 13.829], [4.66, 34.523, 14.008], [8.191, 33.363, 13.897], [5.516, 37.919, 14.242], [9.191, 36.757, 13.986], [8.167, 17.509, 15.705], [6.009, 16.507, 15.768], [3.732, 15.331, 15.794], [8.975, 20.845, 15.809], [6.84, 19.73, 15.741], [4.642, 18.602, 15.789], [7.638, 23.063, 15.72], [5.499, 22.014, 15.783], [8.434, 26.316, 15.799], [6.282, 25.253, 15.728], [4.077, 24.167, 15.768], [9.232, 29.694, 15.789], [7.079, 28.581, 15.769], [4.933, 27.461, 15.808], [7.868, 31.825, 15.778], [5.701, 30.693, 15.814], [8.665, 35.122, 15.695], [6.505, 34.111, 15.768], [4.258, 32.951, 15.793], [7.354, 37.322, 15.753], [5.145, 36.184, 15.791], [6.389, 18.087, 17.582], [4.197, 16.986, 17.582], [7.759, 15.885, 17.582], [7.211, 21.39, 17.582], [5.019, 20.289, 17.582], [8.581, 19.188, 17.582], [5.841, 23.593, 17.582], [9.403, 22.492, 17.582], [6.663, 26.896, 17.582], [4.471, 25.795, 17.582], [8.033, 24.694, 17.582], [7.485, 30.2, 17.582], [5.293, 29.098, 17.582], [8.855, 27.997, 17.582], [6.115, 32.402, 17.582], [3.923, 31.301, 17.582], [6.937, 35.705, 17.582], [4.745, 34.604, 17.582], [8.307, 33.503, 17.582], [5.567, 37.908, 17.582], [9.129, 36.806, 17.582], [8.17, 17.536, 19.362], [5.978, 16.435, 19.362], [3.786, 15.334, 19.362], [8.992, 20.84, 19.362], [6.8, 19.739, 19.362], [4.608, 18.638, 19.362], [7.622, 23.042, 19.362], [5.43, 21.941, 19.362], [8.444, 26.346, 19.362], [6.252, 25.244, 19.362], [4.06, 24.143, 19.362], [9.266, 29.649, 19.362], [7.074, 28.548, 19.362], [4.882, 27.447, 19.362], [7.896, 31.851, 19.362], [5.704, 30.75, 19.362], [8.718, 35.155, 19.362], [6.526, 34.054, 19.362], [4.334, 32.952, 19.362], [7.348, 37.357, 19.362], [5.156, 36.256, 19.362]]}, "notes_on_the_results": {"warnings": ["The ceramic's highest atom, from which the height is taken, is one O that stands 0.27 Å higher than the top of the bare face. It needn't have risen alone."]}, "run_times": ["search of a film's placings with PET-MAD (164 atoms): 163 s on 16 vCPUs (AMD EPYC).", "r²SCAN+rVV10 relaxation of a slab, 5 runs (80 to 164 atoms): 105 to 618 s each on 16 vCPUs (AMD EPYC, Intel Xeon).", "r²SCAN+rVV10 levels of a slab (164 atoms): 408 s on 16 vCPUs (Intel Xeon)."]}